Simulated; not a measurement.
{"formula": "Ni7Si3", "space_group": "C2/m", "property": "relaxed structure and formation energy", "method": {"name": "r²SCAN", "program": "dft", "known_error": "On alloys and other crystals with few anions or none in our tests, it missed measured formation enthalpies by 0.05 eV per atom and volumes by 1.5% on average. Its competing phases and elements may have used one too. Put on one zero, their energies agreed within 0.13 meV per atom in nine of ten, but about one magnetic run in fifty ended in another state."}, "notes": ["A learned potential took the relaxation's first steps, and DFT finished it. No distortion of lower symmetry was looked for, except any that an order of spins or orbitals brings, so the crystal may be unstable against one.", "The hull is built from a list of measured and predicted phases of these elements, in the same method. Most of those were relaxed by a learned potential and then loosely by DFT, which in a few left the potential's cell as it was.", "In our tests the cohesive energies of 22 transition metals missed by 0.4 eV per atom on average, and a compound carries its elements' errors in proportion.", "The states at the Fermi level are averaged over about 0.1 eV.", "A label such as Ni1 counts that element's sites, in the structure's order.", "The formation energy is relative to ferromagnetic fcc Ni and diamond Si.", "Our list of phases has no other structure of this formula, so none was compared."], "structure": {"cell": {"a": 12.274, "b": 3.639, "c": 4.881, "beta": 103.72}, "sites": [["Ni", "2a", 0, 0, 0], ["Ni", "4i", 0.2067, 0, 0.6419], ["Ni", "4i", 0.3784, 0, 0.1253], ["Ni", "4i", 0.4162, 0, 0.6503], ["Si", "2c", 0, 0, 0.5], ["Si", "4i", 0.191, 0, 0.1609]], "relaxed_in": "r²SCAN", "before_relaxation": {"source": "a calculated one from the Alexandria database", "space_group": "C2/m", "cell": {"a": 12.389, "b": 3.69, "c": 4.946, "beta": 103.95}, "sites": [["Ni", "2a", 0, 0, 0], ["Ni", "4i", 0.2066, 0, 0.6432], ["Ni", "4i", 0.3767, 0, 0.1206], ["Ni", "4i", 0.4172, 0, 0.6483], ["Si", "2c", 0, 0, 0.5], ["Si", "4i", 0.1905, 0, 0.1646]]}}, "values": {"formation_energy_eV_per_atom": -0.46, "energy_above_hull_meV_per_atom": 32, "cohesive_energy_eV_per_atom": 5.12, "band_gap_eV": 0.0, "states_at_fermi_level_per_eV_per_atom": 0.52, "unenhanced_sommerfeld_coefficient_mJ_per_K2_per_mol_of_atoms": 1.24, "density_g_per_cm3": 7.76, "volume_Å3_per_atom": 10.59, "magnetic_order": "none", "dimensions_of_bonding": 3, "is_polar": false, "nearest_neighbours_Å": {"Ni–Si": 2.29}, "neighbours": {"Ni1": "4 Si (2 at 2.29 and 2 at 2.44 Å) and 8 Ni (4 at 2.52 and 4 at 2.54 Å) [cuboctahedron]", "Ni2": "5 Si at 2.29 to 2.59 Å and 8 Ni at 2.50 to 2.77 Å", "Ni3": "5 Si (2 at 2.33, 1 at 2.35 and 2 at 2.75 Å) and 8 Ni at 2.47 to 2.77 Å", "Ni4": "4 Si (2 at 2.29 and 2 at 2.54 Å) and 8 Ni at 2.47 to 2.57 Å", "Si1": "12 Ni at 2.29 to 2.75 Å [distorted cuboctahedron]", "Si2": "10 Ni at 2.29 to 2.59 Å"}, "shortest_distances_of_other_pairs_Å": {"Si–Si": 2.99}, "lowest_mixture_of_other_formulas": [{"formula": "Ni2Si", "space_group": "Pnma", "share_of_atoms": 0.6, "formation_energy_eV_per_atom": -0.529, "structure_is_from": "the Materials Project"}, {"formula": "Ni3Si", "space_group": "Pm-3m", "share_of_atoms": 0.4, "formation_energy_eV_per_atom": -0.437, "structure_is_from": "the Materials Project"}], "energy_above_that_mixture_meV_per_atom": 32}, "notes_on_the_results": {"notes": ["The relaxed crystal is itself among the listed phases, one from Alexandria.", "No lower state came from starting with parallel or opposed spins."]}, "run_times": {"relaxation_and_ground_state": ["The learned potential PET-OMat, first guess at the structure, which DFT may not use (10 atoms): 9 s on 4 vCPUs (Intel Xeon).", "r²SCAN single point, 3 runs (10 atoms): from 11 s (315 k-points, light settings) to 17 s (360 k-points, light settings) on 4 vCPUs, summing to 40 s.", "r²SCAN single point, 10 runs: from 6 s (10 atoms, 315 k-points, spin-polarised, light settings) to 18 s (20 atoms, 180 k-points, spin-polarised, light settings) on 16 vCPUs (AMD EPYC), summing to 92 s.", "r²SCAN relaxation, 2 runs (10 atoms): 11 s (360 k-points, 7 steps) and 15 s (800 k-points, 5 steps) on 16 vCPUs (AMD EPYC).", "r²SCAN single point with band energies (10 atoms, 432 k-points, bands at 588 k-points): 14 s on 16 vCPUs (AMD EPYC).", "Together these used 38 vCPU-minutes."]}}